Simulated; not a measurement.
{"formula": "TeO2", "space_group": "Pmc2_1", "property": "Seebeck coefficient against doping and temperature", "of": {"carriers": "electrons"}, "method": {"name": "Boltzmann equation at a constant relaxation time, on HSE06's bands with spin–orbit coupling, as our own script fitted them to its levels and r²SCAN's", "program": "The DFT code and BoltzTraP2 26.3.1", "known_error": "In our only tests with gaps over 1 eV in r²SCAN, on three oxides and TiCoSb, whose gaps reach 2.2 eV, it fell short of all 14 measured coefficients, typically by a third."}, "notes": ["BoltzTraP2 interpolated the bands from 283 k-points that symmetry leaves distinct, and misses further points near the edges by about 1 meV.", "Each mass is that of one parabolic band with as many electrons and the same conductivity or Seebeck coefficient.", "The values without an axis are for grains of all orientations side by side.", "While one sign of carrier conducts, the coefficient depends on how the relaxation time changes with energy, and not on its length. The second set of values has scattering in proportion to the density of states, which in doped crystals missed measurements by more, nearly always falling short, and sometimes had the wrong sign.", "Doping only moves the Fermi level in the static crystal's bands, which is crude at 10²¹ per cm³. Phonon drag and polarons are left out, and whether the crystal can be so doped or so heated isn't calculated.", "The remaining notes are on the crystal's structure and ground state.", "The gap in r²SCAN+rVV10 is typically 20 to 30% too narrow, by our tests."], "caution": "Some of these results are doubtful; see the notes after them.", "values": {"net_doping_per_cm3": [1e+18, 1e+19, 1e+20, 1e+21], "seebeck_coefficient_microvolt_per_K": {"300 K": [-589, -392, -208, -75], "600 K": [-695, -497, -303, -130], "900 K": [-750, -552, -355, -170]}, "seebeck_coefficient_with_scattering_by_density_of_states_microvolt_per_K": {"300 K": [-513, -316, -133, -42], "600 K": [-620, -423, -232, -88], "900 K": [-686, -488, -293, -124]}, "seebeck_coefficient_by_axis_microvolt_per_K": {"a": {"300 K": [-592, -395, -212, -81], "600 K": [-703, -505, -311, -138], "900 K": [-758, -560, -363, -176]}, "b": {"300 K": [-563, -366, -179, -29], "600 K": [-647, -449, -254, -81], "900 K": [-701, -503, -307, -129]}, "c": {"300 K": [-640, -442, -249, -84], "600 K": [-713, -515, -317, -121], "900 K": [-744, -545, -347, -147]}}, "conductivity_over_relaxation_time_1e18_per_ohm_m_s": {"300 K": [0.028, 0.28, 2.7, 21], "600 K": [0.023, 0.23, 2.3, 20], "900 K": [0.02, 0.2, 2.0, 18]}, "conductivity_over_relaxation_time_by_axis_1e18_per_ohm_m_s": {"a": {"300 K": [0.061, 0.61, 5.9, 50], "600 K": [0.054, 0.53, 5.3, 48], "900 K": [0.049, 0.49, 4.8, 45]}, "b": {"300 K": [0.017, 0.17, 1.5, 7.4], "600 K": [0.011, 0.11, 0.99, 6.1], "900 K": [0.0074, 0.074, 0.71, 5.2]}, "c": {"300 K": [0.0049, 0.05, 0.55, 6.1], "600 K": [0.0056, 0.056, 0.56, 5.4], "900 K": [0.005, 0.05, 0.5, 4.5]}}, "fermi_level_above_the_conduction_band_bottom_eV": {"300 K": [-0.11, -0.05, 0.02, 0.14], "600 K": [-0.29, -0.17, -0.04, 0.12], "900 K": [-0.49, -0.31, -0.12, 0.09]}, "conductivity_mass_in_electron_masses": {"300 K": [1.0, 1.0, 1.1, 1.3], "600 K": [1.2, 1.2, 1.2, 1.4], "900 K": [1.4, 1.4, 1.4, 1.5]}, "seebeck_mass_in_electron_masses": {"300 K": [2.1, 2.1, 2.2, 2.6], "600 K": [2.4, 2.4, 2.4, 2.5], "900 K": [2.4, 2.4, 2.4, 2.4]}, "highest_power_factor_over_relaxation_time_1e10_W_per_m_K2_s": {"300 K": 14, "600 K": 34, "900 K": 53}, "doping_at_that_power_factor_per_cm3": {"300 K": 4e+20, "600 K": 7e+20, "900 K": 1e+21}, "seebeck_coefficient_at_that_power_factor_microvolt_per_K": {"300 K": -125, "600 K": -154, "900 K": -170}, "gap_of_these_bands_eV": 4.27}, "structure": {"cell": {"a": 5.342, "b": 4.349, "c": 7.773}, "sites": [["Te", "2a", 0, 0.1172, 0], ["Te", "2b", 0.5, 0.2818, 0.3622], ["O", "2a", 0, 0.2174, 0.2323], ["O", "2b", 0.5, 0.3068, 0.921], ["O", "4c", 0.2494, 0.2017, 0.5375]], "relaxed_in": "r²SCAN+rVV10", "starting_structure": "a calculated one from the Alexandria database"}, "ground_state": {"method": "r²SCAN+rVV10", "program": "dft", "energy_above_hull_meV_per_atom": 41, "magnetic_order": "none"}, "notes_on_the_results": {"notes": ["The bands are r²SCAN's, corrected by a fit to HSE06's own levels at 40 k-points. Near the edges the fit misses a point that is left out of it by about 3 meV, on average.", "The bands have a gap of 4.27 eV, against a gap of 3.47 eV in r²SCAN with spin–orbit coupling.", "Within 0.3 eV of their bottom, the conduction bands have minima at the zone-boundary point k = (0.5, 0, 0) (one valley), at the zone-boundary point k = (0.5, 0.5, 0) (one valley, 0.05 eV higher) and at the zone-boundary point k = (0.5, 0, 0.5) (one valley, in one spin–orbit branch, 0.10 eV higher). Here k is in the reciprocal axes of the conventional cell. Valleys with a barrier of under 15 meV between them count as one. Where the coupling parts the spins, a valley that is named for a point may lie beside it.", "The highest power factor is sought among the dopings of 10¹⁷ to 10²¹ per cm³ that give the coefficient the carriers' own sign, and leave the Fermi level within 0.5 eV of the gap. At 900 K it is still rising at one of those limits.", "The remaining notes are on the crystal's structure and ground state.", "The crystal lies 41 meV per atom above another structure of this formula, a measured one (COD 1530871) in space group P4_32_12, whose strongest bonds, judged by their lengths, form a three-dimensional network."]}, "run_times": {"this_property": ["r²SCAN single point, 2 runs (12 atoms): 7 s (48 k-points) and 18 s (224 k-points) on 4 vCPUs (AMD EPYC).", "r²SCAN single point with band energies, 2 runs (12 atoms, 48 k-points): 12 s (bands at 31 k-points) and 18 s (bands at 88 k-points) on 4 vCPUs (AMD EPYC).", "r²SCAN+SOC single point with band energies, 6 runs (12 atoms, 48 k-points): from 8 s (bands at 22 k-points) to 26 s (bands at 52 k-points) on 16 vCPUs, summing to 99 s.", "Gaussian-process model of a hybrid's correction to the bands, 3 runs: 2 to 4 s each on 4 vCPUs (AMD EPYC), summing to 8 s.", "HSE06+SOC single point with band energies, 2 runs (12 atoms, 24 k-points, light settings): 63 s (bands at 12 k-points) and 87 s (bands at 18 k-points) on 16 vCPUs (AMD EPYC).", "BoltzTraP2, band interpolation and Boltzmann transport (12 atoms, 16 bands, 283 irreducible k-points): 10 s on 4 vCPUs (AMD EPYC).", "BoltzTraP2, band interpolation and search for valleys (12 atoms, 16 bands, 283 irreducible k-points): 5 s on 4 vCPUs (AMD EPYC).", "Together these used 72 vCPU-minutes."]}}